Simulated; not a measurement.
{"formula": "LaMo6Se8", "space_group": "R-3", "property": "Raman spectrum", "method": {"name": "harmonic modes at Γ, from force constants by displacements in r²SCAN", "program": "The DFT code, with our own scripts for the modes and their symmetries", "known_error": "In our tests on 8 metals, half of 23 measured Raman lines were met within 2.1%, but three were 13 to 15% off."}, "notes": ["Only a few kinds of bond are examined in naming a mode's motion, so it may also stretch others.", "The lines' areas aren't calculated.", "Scattering by magnons is left out.", "The k-points can move a metal's low modes far: in our tests a denser mesh raised one by half in one metal, and made a large imaginary one real in another."], "caution": "Some of these results are doubtful; see the notes after them.", "structure": {"cell": {"a": 9.575, "c": 12.071}, "sites": [["La", "3a", 0, 0, 0], ["Mo", "18f", 0.0149, 0.1671, 0.4086], ["Se", "6c", 0, 0, 0.2431], ["Se", "18f", 0.0001, 0.6285, 0.7491]], "relaxed_in": "r²SCAN", "starting_structure": "a calculated one from the Materials Project"}, "values": {"lines_allowed_by_symmetry": 14, "strongest_line_cm-1": null, "strongest_line_percent_of_area": null, "strongest_line_efficiency_1e-9_per_cm_per_sr": null, "total_efficiency_1e-9_per_cm_per_sr": null, "lines": [{"frequency_cm-1": 79, "symmetry": "Eg", "kinetic_energy_and_motion": "Se 77%, Mo 23%"}, {"frequency_cm-1": 99, "symmetry": "Ag", "kinetic_energy_and_motion": "Se 71%, Mo 29%"}, {"frequency_cm-1": 101, "symmetry": "Eg", "kinetic_energy_and_motion": "Se 63%, Mo 37%"}, {"frequency_cm-1": 139, "symmetry": "Ag", "kinetic_energy_and_motion": "Se 94%"}, {"frequency_cm-1": 159, "symmetry": "Eg", "kinetic_energy_and_motion": "Se 91%"}, {"frequency_cm-1": 175, "symmetry": "Eg", "kinetic_energy_and_motion": "Se 60%, Mo 40%"}, {"frequency_cm-1": 180, "symmetry": "Ag", "kinetic_energy_and_motion": "Se 80%, Mo 20%"}, {"frequency_cm-1": 188, "symmetry": "Eg", "kinetic_energy_and_motion": "Se 70%, Mo 30%"}, {"frequency_cm-1": 221, "symmetry": "Ag", "kinetic_energy_and_motion": "Mo 70%, Se 30%; stretches Mo–Se"}, {"frequency_cm-1": 236, "symmetry": "Eg", "kinetic_energy_and_motion": "Mo 76%, Se 24%; stretches Mo–Se"}, {"frequency_cm-1": 237, "symmetry": "Ag", "kinetic_energy_and_motion": "Se 85%; stretches Mo–Se"}, {"frequency_cm-1": 272, "symmetry": "Ag", "kinetic_energy_and_motion": "Mo 95%"}, {"frequency_cm-1": 291, "symmetry": "Eg", "kinetic_energy_and_motion": "Mo 85%; stretches Mo–Se"}, {"frequency_cm-1": 319, "symmetry": "Ag", "kinetic_energy_and_motion": "Mo 66%, Se 34%; stretches Mo–Se"}], "optical_modes_by_where_symmetry_allows_them": {"Raman": "7Ag + 7Eg", "infrared": "7Au + 7Eu"}}, "ground_state": {"method": "r²SCAN", "program": "dft", "energy_above_hull_meV_per_atom": 0, "magnetic_order": "ferromagnetic", "kind_of_order_is_decided_in_this_method": false}, "notes_on_the_results": {"notes": ["The run for the vibrations, on its own k-mesh and smearing, lost the crystal's weak moments. The largest, on Mo, went from 0.061 to 0.000 μB. So these frequencies aren't those of the crystal's own magnetic state, which may have others.", "In r²SCAN the crystal has no gap, so any laser would be in resonance.", "A separate calculation of its harmonic spectrum, by frozen waves, found no imaginary mode at its own wavevectors.", "The remaining notes are on the crystal's structure and ground state.", "The magnetic order is undecided, since no order with opposed spins was tried. DFT often gives a metal weak moments that the real one lacks, so this one's may not be real.", "The ground state's Fermi level lies about 0.2 eV below a gap of about 0.9 eV, with 1 hole between them for every 15 atoms."]}, "run_times": {"this_property": ["r²SCAN finite-difference Γ-point phonons with their ground state (15 atoms, 320 k-points, spin-polarised): 31 min on 16 vCPUs (Intel Xeon)."]}}